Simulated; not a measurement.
{"fragment": "H", "formula": "H", "covered_by": "Br*, 7 in the cell, or 6.2 a nm²", "face": "Mo(110)", "about": "Part of a network of reactions for the thermal atomic layer deposition of Mo on itself. The slab was cut from the crystal at rev-vdW-DF2's lattice (a = 3.149 Å), and is 6.7 Å thick, with its lowest 50% of atoms held. In rev-vdW-DF2's tests of this slab with Cl, CO and an adatom, a finer k-mesh than the energies' moved an energy of adsorption by up to 0.03 eV (1.5%), a wider cell (where the site was the same) by 0.02 eV (0.8%), and more held layers by 0.02 eV (0.9%), where the percentages are of those energies' mean size. ", "method": "Plane-wave PAW DFT in our DFT code. rev-vdW-DF2 made the structures and vibrations, from starts that learned potentials proposed, and r²SCAN+rVV10, optB88-vdW and RPBE are single points on those structures. optB88-vdW is close kin to rev-vdW-DF2, so their agreement shows little. RPBE has no dispersion, so it binds large fragments too weakly, to the slab and to each other. A star marks what is adsorbed. Energies are electronic, with no zero-point energy unless they say so. PET-MAD ran with D3 dispersion. The slab is Mo64, with its lowest 32 atoms held, in a cell of 1.12 nm² by 22.5 Å, with a dipole correction. Its k-mesh is 2×2 shifted for structures and 3×3 for energies, which are extrapolated from a Gaussian smearing of 0.2 eV. Each energy had a search for lower electronic states. rev-vdW-DF2's also tested for a magnet, and the other methods have spin only where it found one. In a bond or a structure the slab's atoms are marked (s) and the layer's (l), and z is from the slab's highest atom under the layer alone. Atoms count as bonded within 1.22 times the sum of their covalent radii plus 0.1 Å, and hollows of different stacking aren't told apart. Wavenumbers are with the slab held still, so by the reduced mass the stretch of a bond to one of its atoms is too low, by up to about half where that atom is much the lighter. The layer is held still too, so the stretch of a heavy atom's bond to one of its light atoms can be several times too low. The layer's copies are spectators, and whatever the equation names is added to them. Every structure has that same count, which stay whole on the slab but are arranged anew, and its energy is taken against the layer alone, as its own search arranged it, which needn't be the lowest way. What is added can squeeze the spectators into the rest of a small cell, which can cost more than on a wide face at this coverage. Only a metal atom that is added, bare or in a complex, may bond to spectators, and not if one of its ligands is their like. Any other bond to one counts as another species, and so as another step. Whether such a layer would form, or last at a process's temperature, isn't tested here.", "the_layer_alone_in_rev-vdW-DF2": {"copies_by_their_bonds": {"Br to 3 Mo": 6, "Br to 4 Mo": 1}}, "known_errors": ["Against 9 binding energies of H, O and small molecules on Ru, Rh and Ir, derived from measurements, the mean absolute error was 0.33 eV (29% of the mean size) in rev-vdW-DF2, 0.49 (43%) in r²SCAN+rVV10, 0.33 (29%) in optB88-vdW and 0.29 (25%) in RPBE. In rev-vdW-DF2, all of them were too strong. RPBE's error is mostly that of NH₃ and two alkanes, which it binds too weakly or not at all. In rev-vdW-DF2, 7 differences between them of over 0.2 eV (0.61 on average) were 25% off, and 100% had the right sign. So rev-vdW-DF2 missed our pass mark (0.2 eV and 25%, with differences under 50% off and 85% right in sign). Trends between faces are barely tested. No measured case had a halogen, a precursor or a large ligand, or was on Mo or a compound.", "That check is of clean faces. Among spectators only two values were checked, water's binding among O on Ru and CO's barrier to burning among O on Rh (with 0.44 of a layer, against the measured 0.5), and the mean absolute error was 0.18 eV (20% of the mean size) in rev-vdW-DF2, 0.33 (37%) in r²SCAN+rVV10, 0.18 (21%) in optB88-vdW and 0.27 (30%) in RPBE. These are too few for a pass.", "A lower arrangement may exist. A fragment that is no step's reactant has seldom had such a start.", "Of 161 random states and tops on covered faces, a search twice as long from another seed found one lower by over 0.1 eV for 29 (18%), by 1.12 eV at most, and only a higher one for 25. It found one for 1 of the 2 that had none.", "In 14 random cases with no spin in the narrower cells, VASP's r²SCAN+rVV10 gave the saddles' heights over their two ends within 0.008 eV of this program's on average (1.0% of their mean size), and 0.04 eV at worst."], "search": "The learned potential PET-MAD relaxed 56 starts, and then 32 changes to the lowest. Another learned potential relaxed the lowest again. DFT relaxed 4 of the proposed structures.", "reaction": "0.5 H2(g) → H*", "its_energy_eV": {"covered": {"rev-vdW-DF2": -0.63, "r²SCAN+rVV10": -0.76, "optB88-vdW": -0.58, "RPBE": -0.48, "range": "0.28 eV, 46% of their mean size (0.18 eV without RPBE)", "signs": "agree"}, "clean": {"rev-vdW-DF2": -0.7, "r²SCAN+rVV10": -0.81, "optB88-vdW": -0.67, "RPBE": -0.58}}, "rise_from_the_clean_face_eV": {"rev-vdW-DF2": 0.07, "r²SCAN+rVV10": 0.05, "optB88-vdW": 0.09, "RPBE": 0.1, "range": "0.05 eV, of values near zero (0.04 eV without RPBE)", "signs": "agree"}, "in_rev-vdW-DF2": {"bonded": "H to 3 Mo", "bonded_on_the_clean_face": "H to 3 Mo", "bonds_to_the_slab_Å": {"H1–Mo(s)": [1.91, 1.99, 2.03]}, "bader_charge_e": -0.42, "work_function_eV": {"the_layer_alone": 4.38, "with_it": 4.39}, "wavenumbers_cm-1": "828 934 1212", "to_the_nearest_spectators_Å": ["H1–Br(l) 3.23", "H1–Br(l) 3.24", "H1–Br(l) 3.26"], "structure_Å": "H1 0.00 0.00 0.95; Mo(s) -1.47 -0.96 0.02; Mo(s) 1.24 -0.92 -0.18; Mo(s) 0.37 1.70 -0.11; Br(l) 1.97 2.34 1.98; Br(l) 2.58 -1.65 2.00; Br(l) -3.09 0.28 1.96"}, "run_times": ["a search for a fragment's layers with the learned potential PET-MAD (78 atoms): 1,186 s on 16 vCPUs (AMD EPYC).", "anneals by molecular dynamics, and relaxations with a learned potential, and not DFT (71 atoms): 87 s on one shared H100.", "relaxations with a learned potential, and not DFT, 2 runs (71 to 72 atoms): 1 s each on one shared H100.", "rev-vdW-DF2 relaxation of a slab in our DFT code, 8 runs (71 to 72 atoms): 37 to 150 s each on 16 vCPUs (AMD EPYC, Intel Xeon).", "rev-vdW-DF2 single point on a slab in our DFT code, with a search for lower electronic states, 3 runs (71 to 72 atoms): 21 to 378 s each on 16 vCPUs (AMD EPYC, Intel Xeon).", "a search for a fragment's poses with the learned potential PET-MAD (65 atoms): 28 s on 16 vCPUs (AMD EPYC).", "a search for a fragment's poses among spectators with the learned potential PET-MAD (72 atoms): 216 s on 16 vCPUs (Intel Xeon).", "r²SCAN+rVV10 single point on a slab in our DFT code, with a search for lower electronic states, 2 runs (71 to 72 atoms): 138 to 215 s each on 16 vCPUs (AMD EPYC, Intel Xeon).", "optB88-vdW single point on a slab in our DFT code, with a search for lower electronic states, 2 runs (71 to 72 atoms): 41 to 43 s each on 16 vCPUs (AMD EPYC).", "RPBE single point on a slab in our DFT code, with a search for lower electronic states, 2 runs (71 to 72 atoms): 32 to 80 s each on 16 vCPUs (AMD EPYC, Intel Xeon).", "rev-vdW-DF2 force constants of an adsorbate by finite differences in our DFT code (72 atoms): 149 s on 16 vCPUs (AMD EPYC)."]}